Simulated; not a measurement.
{"molecule": "GaMe2(O2CH)", "what": "The cross section and rate for the ionisation of (formato)dimethylgallium by electrons, with its polarisability, in the gas", "formula": "C3H7GaO2", "ligands": {"Me": "methyl", "O2CH": "formato"}, "about": "Each species is calculated as one molecule in vacuum, in its lowest form found. Molecules are chosen to fill series, and some have never been made.", "series": ["The ions of MMe2(O2CH), in the gas", "The ions of GaMe2X, in the gas", "The ions of GaMeₙ(O2CH), in the gas", "The ions of GaMe₃₋ₙ(O2CH)ₙ, in the gas"], "method": {"structure": "The lowest form found of the neutral, a singlet, from starts that the learned potential OrbMol-v2 proposed. It was relaxed in ωB97X-D3(BJ), in PySCF.", "cross_section": "The binary-encounter-Bethe (BEB) model of Kim and Rudd (Phys. Rev. A 50, 3954), a formula with no fitted constant, on the binding and kinetic energies of Hartree–Fock orbitals from PySCF 2.15.1. Those are in def2-TZVP. The level with the largest share (100%) of the orbital that ωB97X-D3(BJ)'s ion lacks is moved to ωB97M-V's vertical ionisation energy, as is any that lies above that, and the others keep Hartree–Fock's energies, which are often too deep. The rates depend strongly on those levels, so they're rougher than the peak. It's the total over all the ions that a collision gives, but leaves out excitation followed by autoionisation. Orbitals of like energies are listed together. Atoms beyond Ne have that basis uncontracted, and SBKJC core potentials, after Huo and Kim (Chem. Phys. Lett. 319, 576). Ionisation from those cores is left out.", "on_G₀W₀'s_levels": "The same sum, on ωB97X-D3(BJ)'s orbitals in that basis, with their binding energies from PySCF's G₀W₀ (density-fitted, by analytic continuation), and with no level moved. Each estimates a band of the photoelectron spectrum, without spin–orbit coupling, though beyond about 20 eV a real band often breaks up into satellites. Levels that DFT puts deeper than 40 eV only keep DFT's energies, and are marked so. A level's make-up is Löwdin's, in the free atoms' orbitals.", "dipole_and_polarisability": "ωB97M-V without its VV10 term, in PySCF, with all electrons in x2c-TZVPPall and diffuse functions. The polarisability is the electronic part alone, from the dipole in small static fields."}, "checks_against_measurements": ["On 13 measured peak cross sections of main-group molecules (etchants, CO2 and halides of Si, Ga, Ge and Sn), BEB on Hartree–Fock's levels is off by a mean of 1.54 Å² (20.6%), and it misses the limits that were set beforehand (20% in values, 50% in their differences, and 85% of those with the right sign). Its mean signed error is -9.8%, and its largest is 3.71 Å². Its differences between related molecules are 38% off, and 10 of the 11 that are clearly not zero have the right sign. On those 13, BEB on G₀W₀'s levels is off by 22.7%, and misses the limits too. On 7 more (alcohols, oxides of nitrogen and C2H2), which are too few to judge, the two are off by 12.5% and 20.6%, or 16.1% and 19.5% with a rough value for SiMe4.", "The rates, and the cross sections away from the peak, aren't checked.", "On 240 measured photoelectron bands up to 20 eV, of 50 small closed-shell molecules with no metal (matched in order), G₀W₀ is off by a mean of 0.24 eV (1.6%) and at most 1.0 eV, which passes the limit of 3% that was set beforehand. On 58 measured first bands of closed shells, many with heavy atoms, G₀W₀ is off by a mean of 0.15 eV (1.3%) and at most 0.5 eV, which passes the limit of 3% that was set beforehand. Radicals' aren't checked.", "On 16 measured polarisabilities (of hydrides, halides, three metallocenes and OsO4), ωB97M-V is off by a mean of 0.31 Å³ (3.6%), which passes the limit of 6% that was set beforehand, as do its trends. It had no case like this one, so this counts as unchecked."], "vertical_ionisation_energy_eV": {"ωB97M-V": 10.17, "PBE0-D3(BJ)": 9.96, "r²SCAN-D4": 9.84, "B2GP-PLYP-D3(BJ)": 10.12, "CCSD(T)": 10.26}, "Hartree–Fock_orbitals_[binding_eV,kinetic_eV,electrons]": [[10.8, 34.5, 2, "moved to the ionisation energy"], [12.2, 46.5, 2], [12.9, 61.7, 2], [13.4, 68.3, 2], [14.8, 26.3, 8], [15.4, 38.2, 2], [17.1, 46.8, 2], [18.3, 63.2, 2], [19.6, 58.5, 2], [23.0, 49.1, 2], [25.0, 37.2, 4], [31.7, 347.5, 10], [36.5, 81.2, 2], [39.8, 68.2, 2], [122.9, 166.7, 6], [178.9, 88.6, 2], [306.6, 436.0, 6], [559.8, 794.4, 4]], "BEB_cross_section_Å²": {"12 eV": 0.225, "15 eV": 0.976, "20 eV": 3.58, "30 eV": 7.68, "50 eV": 11.5, "70 eV": 12.6, "100 eV": 12.7, "200 eV": 10.6, "500 eV": 6.6, "1000 eV": 4.14}, "its_peak": {"eV": 85, "Å²": 12.8}, "BEB_rate_coefficient_for_Maxwellian_electrons_m³_per_s": {"kT = 2 eV": {"value": 1.7e-16, "with_the_methods'_highest_and_lowest_ionisation_energies": [1.6e-16, 1.9e-16]}, "kT = 3 eV": {"value": 1.6e-15, "with_the_methods'_highest_and_lowest_ionisation_energies": [1.6e-15, 1.8e-15]}, "kT = 5 eV": {"value": 1.3e-14, "with_the_methods'_highest_and_lowest_ionisation_energies": [1.2e-14, 1.3e-14]}, "kT = 10 eV": {"value": 7.5e-14, "with_the_methods'_highest_and_lowest_ionisation_energies": [7.5e-14, 7.7e-14]}}, "on_G₀W₀'s_levels": {"G₀W₀_levels_[binding_eV,kinetic_eV,electrons,make-up]": [[10.3, 36.8, 2, "74% C 2p"], [11.3, 53.2, 2, "43% O 2p, 32% C 2p"], [11.7, 67.8, 4, "98% O 2p"], [14.1, 27.5, 8, "58% C 2p, 37% H 1s"], [14.4, 35.5, 2, "35% C 2p, 26% Ga 4s"], [15.6, 47.0, 2, "58% O 2p, 37% C 2p"], [16.4, 65.4, 2, "70% O 2p"], [17.2, 62.9, 2, "60% O 2p"], [20.6, 49.4, 2, "23% C 2p, 22% O 2p"], [22.0, 44.8, 2, "49% C 2s, 37% H 1s"], [22.3, 50.5, 2, "47% C 2s, 35% H 1s"], [26.0, 344.1, 10, "97% Ga 3d"], [30.8, 80.6, 2, "67% O 2s, 26% C 2p"], [33.9, 68.1, 2, "53% O 2s, 23% C 2s"], [105.0, 165.6, 6, "100% Ga 3p", "DFT's"], [155.9, 87.9, 2, "99% Ga 3s", "DFT's"], [280.5, 435.5, 6, "99% C 1s", "DFT's"], [523.3, 793.8, 4, "100% O 1s", "DFT's"]], "BEB_cross_section_Å²": {"12 eV": 0.271, "15 eV": 1.43, "20 eV": 4.46, "30 eV": 9.03, "50 eV": 13.1, "70 eV": 14.3, "100 eV": 14.2, "200 eV": 11.9, "500 eV": 7.39, "1000 eV": 4.63}, "its_peak": {"eV": 82, "Å²": 14.4}, "BEB_rate_coefficient_for_Maxwellian_electrons_m³_per_s": {"kT = 2 eV": 2.2e-16, "kT = 3 eV": 2.1e-15, "kT = 5 eV": 1.6e-14, "kT = 10 eV": 8.9e-14}, "agreement": "Its first level, at 10.34 eV, is 2% above ωB97M-V's vertical ionisation energy. Its peak is 13% above that on Hartree–Fock's levels, and its rate at kT = 3 eV is 27% above theirs."}, "in_ωB97M-V": {"dipole_moment_D": 0.3, "mean_polarisability_Å³": 10.4}, "atoms_in_ωB97X-D3(BJ)_Å": "Ga 0.000 0.000 0.000; C 0.256 -1.718 0.889; H 1.319 -1.884 1.126; H -0.308 -1.759 1.834; H -0.087 -2.542 0.246; C 0.375 1.851 0.494; H 1.450 1.995 0.689; H 0.076 2.535 -0.313; H -0.172 2.132 1.407; O 0.271 -0.232 -2.023; C -0.987 -0.205 -2.148; O -1.717 -0.069 -1.126; H -1.446 -0.299 -3.149", "run_times": ["ωB97X-D3(BJ) relaxations of a neutral species, with its vibrations, and its single points in four functionals and with spin–orbit coupling, and its ions at that structure, its Hartree–Fock orbitals and its dipole in small fields, in PySCF (13 atoms): 280 s on 8 vCPUs (AMD EPYC).", "ωB97X-D3(BJ) single points of a neutral and its cation, with the neutral's Hartree–Fock orbitals and G0W0 levels, in PySCF (13 atoms): 140 s on 4 vCPUs (AMD EPYC)."]}